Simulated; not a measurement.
{"formula": "Gd2Co12P7", "space_group": "P-6", "property": "relaxed structure and formation energy", "method": {"name": "r²SCAN", "program": "dft", "known_error": "On magnetic metals in our tests, it missed measured formation enthalpies by 0.08 eV per atom and volumes by 2% on average. Its competing phases and elements may have used any of our builds. Put on one zero, their energies agreed within 0.13 meV per atom in nine of ten, but about one magnetic run in fifty ended in another state."}, "notes": ["A learned potential took the relaxation's first steps, and DFT finished it. No distortion of lower symmetry was looked for, except any that an order of spins or orbitals brings, so the crystal may be unstable against one.", "The hull is built from a list of measured and predicted phases of these elements, in the same method. Most of those were relaxed by a learned potential and then loosely by DFT, which in a few left the potential's cell as it was.", "In our tests the cohesive energies of 22 transition metals missed by 0.4 eV per atom on average, and a compound carries its elements' errors in proportion.", "The states at the Fermi level are averaged over about 0.1 eV.", "A label such as Gd1 counts that element's sites, in the structure's order.", "Our list of phases has no other structure of this formula, so none was compared.", "r²SCAN puts the magnetic metals Cr, Fe and Co too low in energy beside many of their compounds, so one that has been made can seem unstable, most of all where that element is among its competing phases. In our tests, the formation energies of CoSb, Co₂P, Zr₂Co, HfCo₂, FeGe, FeSi and Cr₃Si lay about 0.1 to 0.2 eV per atom above measured ones, but those of Pt's alloys with Cr or Fe (CrPt₃, FePt, FePt₃ and Fe₃Pt) lay about as far below.", "r²SCAN can give a metal moments that are too large, or that the real one lacks, and can choose the wrong order."], "values": {"formation_energy_eV_per_atom": -0.71, "energy_above_hull_meV_per_atom": 0, "cohesive_energy_eV_per_atom": 4.92, "band_gap_eV": 0.0, "states_at_fermi_level_per_eV_per_atom": 0.33, "unenhanced_sommerfeld_coefficient_mJ_per_K2_per_mol_of_atoms": 0.77, "density_g_per_cm3": 8.19, "volume_Å3_per_atom": 11.95, "magnetic_order": "ferromagnetic", "kind_of_order_is_decided_in_this_method": true, "net_moment_μB_per_formula_unit": 23.18, "dimensions_of_bonding": 3, "is_polar": false, "nearest_neighbours_Å": {"Co–P": 2.11, "Gd–P": 2.82}, "neighbours": {"Gd1": "6 P at 2.85 Å, 12 Co (6 at 2.98, 3 at 3.05 and 3 at 3.17 Å) and 2 Gd at 3.64 Å [GdP₆ trigonal prism; 3 more P at 3.65 Å]", "Gd2": "6 P at 2.82 Å, 9 Co (6 at 2.94 and 3 at 3.06 Å) and 2 Gd at 3.64 Å [GdP₆ trigonal prism; 3 more P at 3.69 Å]", "Co1 and Co3": "4 P at 2.23 to 2.31 Å, 5 Co at 2.44 to 2.77 Å and 3 Gd at 2.94 to 3.17 Å [CoP₄ tetrahedron, angles 105 to 113°]", "Co2": "4 P (1 at 2.11, 1 at 2.17 and 2 at 2.29 Å), 7 Co at 2.44 to 2.65 Å and 1 Gd at 3.05 Å [CoP₄ tetrahedron, angles 100 to 114°]", "Co4": "5 P (1 at 2.26, 2 at 2.45 and 2 at 2.58 Å) and 9 Co at 2.62 to 2.83 Å", "P1": "9 Co (3 at 2.11 and 6 at 2.45 Å)", "P2": "7 Co (5 at 2.17 to 2.24 and 2 at 2.58 Å) and 2 Gd at 2.82 Å", "P3": "7 Co at 2.25 to 2.31 Å and 2 Gd at 2.85 Å"}, "lowest_mixture_of_other_formulas": [{"formula": "GdCo5P3", "space_group": "Pnma", "share_of_atoms": 0.857, "formation_energy_eV_per_atom": -0.748, "structure_is_from": "the Materials Project"}, {"formula": "Co2P", "space_group": "Fm-3m", "share_of_atoms": 0.143, "formation_energy_eV_per_atom": -0.455, "structure_is_by_analogy": true}], "energy_above_that_mixture_meV_per_atom": -4}, "structure": {"cell": {"a": 8.92, "c": 3.643}, "sites": [["Gd", "1a", 0, 0, 0], ["Gd", "1d", "1/3", "2/3", 0.5], ["Co", "3j", 0.0938, 0.3928, 0], ["Co", "3j", 0.3938, 0.2144, 0], ["Co", "3k", 0.0497, 0.7646, 0.5], ["Co", "3k", 0.548, 0.1224, 0.5], ["P", "1e", "2/3", "1/3", 0], ["P", "3j", 0.0773, 0.6351, 0], ["P", "3k", 0.2643, 0.042, 0.5]], "relaxed_in": "r²SCAN", "before_relaxation": {"source": "a calculated one from the Open Quantum Materials Database", "space_group": "P-6", "cell": {"a": 8.967, "c": 3.557}, "sites": [["Gd", "1a", 0, 0, 0], ["Gd", "1d", "1/3", "2/3", 0.5], ["Co", "3j", 0.1014, 0.3928, 0], ["Co", "3j", 0.3939, 0.2141, 0], ["Co", "3k", 0.0501, 0.77, 0.5], ["Co", "3k", 0.535, 0.0965, 0.5], ["P", "1e", "2/3", "1/3", 0], ["P", "3j", 0.0707, 0.6256, 0], ["P", "3k", 0.2669, 0.043, 0.5]]}}, "notes_on_the_results": {"notes": ["Through its 6 P, each Gd shares faces with 2 Gd, edges with 12 Co, and corners with 18 Co. Through their 4 P, Co1 and Co3 each share edges with 3 Gd and 5 Co, and corners with 2 Gd and 14 Co (Co–P–Co 105 to 146°). Through its 4 P, Co2 shares edges with 1 Gd and 7 Co, and corners with 4 Gd and 12 Co (Co–P–Co 105 to 146°). Through its 5 P, Co4 shares edges with 1 Gd and 11 Co, and corners with 4 Gd and 12 Co (Co–P–Co 110 to 141°).", "The formation energy is relative to ferromagnetic hcp Gd, ferromagnetic fcc Co (lower in r²SCAN than its usual form) and black P (measured enthalpies usually start from red P or else from white P, which lies higher).", "The Co₂P in the mixture lies 50 meV per atom below a measured form, which is in space group Pnma (COD 9009202)."]}, "run_times": {"relaxation_and_ground_state": ["The learned potential PET-OMat, first guess at the structure, which DFT may not use (21 atoms): 11 s on 4 vCPUs (AMD EPYC).", "r²SCAN single point (21 atoms, 63 k-points, spin-polarised): 36 s on 4 vCPUs (AMD EPYC).", "r²SCAN single point, 80 runs (spin-polarised): from 18 s (21 atoms, 275 k-points, light settings) to 6.4 min (42 atoms, 200 k-points) on 16 vCPUs, summing to 92 min.", "r²SCAN relaxation, 2 runs (spin-polarised): 71 s (21 atoms, 275 k-points, 10 steps) and 9.6 min (42 atoms, 75 k-points, 8 steps) on 16 vCPUs (AMD EPYC).", "r²SCAN single point, 6 runs (21 atoms, 275 k-points, spin-polarised, light settings): 1.9 to 15 min each on 16 vCPUs (AMD EPYC), summing to 40 min.", "r²SCAN single point, 2 runs (21 atoms, 275 k-points, spin-polarised, light settings): 16 to 18 min each on 32 vCPUs (AMD EPYC).", "r²SCAN single point with band energies (21 atoms, 504 k-points, bands at 132 k-points, spin-polarised): 93 s on 16 vCPUs (AMD EPYC).", "Together these used 56 vCPU-hours."]}}